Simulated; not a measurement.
{"formula": "Ba6SrZr(BO3)6", "space_group": "R-3", "property": "point defect", "of": {"defect": "Li on Sr's site"}, "method": {"name": "r²SCAN supercell at one k-point, searched from several starting structures in PBEsol, corrected for its size, and set against HSE06's band edges", "program": "VASP 6.6.1, with our DFT code for the band edges and the permittivity, and pydefect 0.10.1 for the correction", "known_error": "Twenty-four acceptors' levels were 0.26 eV from measured ones on average, and mostly too deep, and localised holes were up to 0.8 eV too deep; formation energies were 0.5 eV off for Schottky and Frenkel pairs, nearly all in halides, and a like calculation of neutral oxygen vacancies was 0.8 eV off."}, "notes": ["Charges from +3 to −1 were calculated, in a supercell of 64 atoms whose images lie 9.9 Å apart. There, at one mean-value k-point, away from Γ, VASP relaxed 21 defect structures with PBEsol, and then, with r²SCAN, the best at each charge that the defect held. A relaxation stops, often at its first step in the second functional, once it is predicted to gain under 4 meV more in the first or 8 meV in the second, and that gain is counted. One that runs out of steps may have up to 50 meV left. The size correction (after Kumagai and Oba) uses a static permittivity of 11.6 to 12.1 by axis.", "The remaining notes are on the crystal's structure and ground state.", "The gap in r²SCAN is typically 20 to 30% too narrow, by our tests."], "caution": "Some of these results are doubtful; see the notes after them.", "structure": {"cell": {"a": 12.982, "c": 9.627}, "sites": [["Ba", "18f", 0.0371, 0.4678, 0.3092], ["Sr", "3a", 0, 0, 0], ["Zr", "3b", 0, 0, 0.5], ["B", "18f", 0.0596, 0.1925, 0.2433], ["O", "18f", 0.0092, 0.2575, 0.1995], ["O", "18f", 0.0377, 0.8692, 0.1605], ["O", "18f", 0.0423, 0.1517, 0.3822]], "relaxed_in": "r²SCAN", "starting_structure": "a calculated one from the Materials Cloud three-dimensional crystals database, as copied in the data set Massive Atomic Diversity"}, "values": {"host_band_gap_eV": 5.88, "stable_charges": [0, -1], "further_charges_may_be_stable": true, "transition_levels": [{"charges": "0/-1", "above_valence_band_eV": 1.52, "below_conduction_band_eV": 4.36, "kind": "hole localised at the defect"}], "formation_energy_with_fermi_level_at_valence_band_top_eV": {"0": 2.08, "-1": 3.6}, "formation_energy_with_fermi_level_in_mid_gap_eV": 0.66, "growth_for_these_energies": {"favours_the_defect": "most", "chemical_potentials_from_elements_at_0_K_eV": {"Li": -2.96, "Sr": -5.84}, "in_equilibrium_with": ["O₂ gas at 1000 K and 1 bar", "solid Ba₇Zr(BO₃)₆ (structure by analogy)", "solid BaZrO₃ from the Materials Project", "solid LiBa₂B₅O₁₀ from the Materials Project", "solid LiBaBO₃ from the Materials Project"]}, "unpaired_electrons": {"0": 1, "-1": 0}, "capture_of_a_carrier": {"charge_before": 0, "captures": "electron", "zero_phonon_line_eV": 4.36, "relaxation_energy_eV": 1.25, "mean_phonon_energy_meV": 82, "huang_rhys_factor": null, "classical_barrier_to_nonradiative_capture_eV": 1.94, "emission_peak_if_radiative_eV": 3.11, "emission_width_at_300_K_eV": 0.78}}, "ground_state": {"method": "r²SCAN", "program": "our DFT code", "energy_above_hull_meV_per_atom": 0, "magnetic_order": "none"}, "notes_on_the_results": {"notes": ["Aligned by the mean electrostatic potential, HSE06's valence-band top lies 0.82 eV below r²SCAN's, and its conduction-band bottom 0.39 eV above r²SCAN's, whose gap is 4.66 eV with the supercell's settings. Unless it is said below, a deep level stays put while those edges move, so its depth changes by that edge's shift.", "At the level (0/−1) the hole is localised on a single O (one with 1 B, 2 Ba and 1 Li neighbours). Its energy is taken from the orbital that it empties, in the distorted cell with that orbital filled, since r²SCAN would spread it out, and moves with the valence-band top from r²SCAN to HSE06. It isn't known whether the defect can turn positive, since no starting structure put a second hole into the first one's distortion.", "At a charge of −1, it has 3 O at 2.04 to 2.08 Å, where Sr had 6 O at 2.52 Å (of which 3 O are now 3.01 to 3.06 Å away), and lies 0.6 Å off the site. At a charge of 0 the defect has the localised hole. 65% of its orbital is on one O, with 25% on another O nearby. The first O's bond to B, of 1.37 Å, hardly changes, its bond to Li, of 2.06 Å, lengthens by 0.79 Å, and its 2 bonds to Ba, of 2.65 to 2.84 Å, lengthen by 0.11 Å. The O moves 0.22 Å relative to those neighbours.", "At a charge of 0 the defect can capture an electron from the conduction-band bottom, which frees 4.36 eV. The atoms then move, by 3.8 amu^½ Å in mass-weighted distance, and give 1.25 eV to phonons, so the emission peaks at 3.11 eV. Of that relaxation, 0.40 eV is the correction for the cell's size, mostly for the ions' polarisation beyond it. The motion and its forces are only those within the cell. By the forces that set off that motion, the phonons' mean energy is 82 meV, and so the Huang–Rhys factor is 15. That makes the band 0.75 eV wide at half its height in the cold, and 0.78 eV at 300 K. The two states' parabolas cross 1.9 eV up, which is the classical barrier to capture without light. Any error in HSE06's gap passes into these energies. Stiff modes rule the phonons' mean energy, and far softer ones the atoms' motion, so that Huang–Rhys factor can't be trusted. The electron is taken from its band's edge, though by this method it first traps itself in this crystal, by 1.08 eV, which would lower the zero-phonon line by as much. In our tests in GaN, this method's emission peaks were 0.15 to 0.9 eV too low.", "At a charge of +3, r²SCAN's own state would be stable. It is left out, since this method can't put a further hole's energy on the same footing as the trapped first one's, so the defect may well turn positive.", "These further numbers aren't settled. A state at a charge of +3 isn't counted, since this method can't put a further, loosely held hole on the same footing as the trapped first one. If it is counted, then by r²SCAN's own states, at +3, +2, +1, 0 and −1, without the trapped one, (+3/−1) lies 0.52 eV above the valence-band top. A carrier in a wide orbital is counted from its band edge there, and moves with it from r²SCAN to HSE06. The energy of so spread a hole depends on the cell. At its one k-point, the perfect crystal's highest filled level lies 0.03 eV below the valence-band top.", "By this method a hole also traps itself in the perfect crystal, by 0.92 eV, so no more than the rest of its depth binds it to the defect.", "O₂ is taken as no richer than at 1000 K and 1 bar, and all else is at 0 K. With the Fermi level less than 2.28 eV below the conduction-band bottom its energy is below zero, so it would form until it had pushed the Fermi level back.", "Only the nearest neighbours are listed, so longer bonds may be left out. HSE06 often makes so wide a gap too narrow, by a few tenths of an eV or, in the widest, by over 2 eV, so levels may lie further from one edge or both than is given, and one just inside the true gap may be missed. The edges' error also passes into the formation energies of charged states, and of those with a shallow or localised carrier."]}, "run_times": {"this_property": ["Our DFT code, r²SCAN single point (32 atoms, 3×3×3 k-mesh): 8 s on 4 vCPUs (AMD EPYC).", "Our DFT code, HSE06 single point with band energies (32 atoms, 3×3×3 k-mesh, bands at 2 k-points): 2.4 min on 16 vCPUs (AMD EPYC).", "Our DFT code, r²SCAN single point with band energies (32 atoms, 54 k-points, bands at 4 k-points): 21 s on 4 vCPUs (Intel Xeon 6975P-C).", "Our DFT code, r²SCAN DFPT Γ-point phonons, permittivity and Born charges with their ground state (32 atoms, 3×3×3 k-mesh, further k-points of its own for the field's response): 65 s on 16 vCPUs (AMD EPYC).", "pydefect, finite-size charge corrections, 33 runs: 2 to 5 s each on 4 vCPUs (AMD EPYC), summing to 1.7 min.", "Its runs, timed or not, include those on the perfect crystal, and any on an element, but not those behind its hull of competing phases."]}}